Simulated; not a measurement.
{"formula": "Sn2O(SO4)", "space_group": "P-42_1c", "property": "band gap", "method": {"name": "HSE06, without phonons or spin–orbit coupling, but for the values that name the coupling", "program": "dft", "known_error": "In our tests on crystals other than halides to which it gave 4 to 6 eV, HSE06 missed 14 measured band gaps by 0.4 eV on average, nearly always too narrow, and 28 edges of absorption by as much, either way."}, "notes": ["The change that spin–orbit coupling makes to the gap is from HSE06 made self-consistent with it."], "caution": "The crystal's structure or ground state is in some doubt; see the notes after the results.", "structure": {"cell": {"a": 10.979, "c": 8.974}, "sites": [["Sn", "8e", 0.005, 0.1618, 0.1337], ["Sn", "8e", 0.0154, 0.2896, 0.757], ["S", "8e", 0.2072, 0.7925, 0.5078], ["O", "8e", 0.0169, 0.1266, 0.8881], ["O", "8e", 0.102, 0.8322, 0.5989], ["O", "8e", 0.1521, 0.321, 0.438], ["O", "8e", 0.1583, 0.7151, 0.0055], ["O", "8e", 0.1653, 0.1871, 0.65]], "relaxed_in": "r²SCAN", "starting_structure": "a calculated one from the Materials Project"}, "values": {"band_gap_eV": 4.59, "gap_type": "direct", "valence_top_at": "Γ", "conduction_bottom_at": "Γ", "least_direct_gap_eV": 4.59, "band_gap_with_spin_orbit_eV": 4.56, "least_direct_gap_with_spin_orbit_eV": 4.56}, "ground_state": {"method": "r²SCAN", "program": "dft", "energy_above_hull_meV_per_atom": 164, "band_gap_eV": 3.95, "band_gap_with_spin_orbit_eV": 3.93, "magnetic_order": "none"}, "notes_on_the_results": {"notes": ["The conduction bands are as low at Z, to within 0.01 eV.", "The remaining notes are on the crystal's structure and ground state.", "Learned potentials relaxed some other structures of this formula and put them higher, and DFT didn't calculate them, so one may still be lower."]}, "run_times": {"this_property": ["HSE06 single point with band energies, 2 runs (64 atoms, 4 k-points): 36 s (bands at 1 k-point) and 44 s (bands at 3 k-points) on 32 vCPUs (Intel Xeon).", "HSE06+SOC single point with band energies (64 atoms, 4 k-points, bands at 1 k-point): 4.8 min on 32 vCPUs (Intel Xeon).", "Together these used 3.2 vCPU-hours."]}}